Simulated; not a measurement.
{"formula": "HfOS", "space_group": "P2_13", "property": "point defect", "of": {"defect": "O vacancy"}, "method": {"name": "HSE06 supercell at one k-point, with the atoms held where r²SCAN left them after a search in PBEsol, and corrected for its size", "program": "VASP 6.6.1, with our DFT code for the band gap and the permittivities, and pydefect 0.10.1 for the correction", "known_error": "Seven anion vacancies' levels were 0.5 eV from measured ones on average."}, "notes": ["Charges from +2 to 0 were calculated, in a supercell of 48 atoms whose images lie 9.8 Å apart. There, at one mean-value k-point, away from Γ, VASP relaxed six defect structures with PBEsol, and then, with r²SCAN, the best at each charge that the defect held. A relaxation stops, often at its first step in the second functional, once it is predicted to gain under 4 meV more in the first or 8 meV in the second, and that gain is counted. One that runs out of steps may have up to 50 meV left. The size correction (after Kumagai and Oba) uses a static permittivity of 15.4.", "The remaining notes are on the crystal's structure and ground state.", "The gap in r²SCAN is typically 20 to 30% too narrow, by our tests.", "With spin–orbit coupling a gap in r²SCAN is usually too narrow, so it needn't be nearer the real one than the gap without."], "caution": "Some of these results are doubtful; see the notes after them.", "structure": {"cell": {"a": 5.681}, "sites": [["Hf", "4a", 0.32, 0.32, 0.32], ["O", "4a", 0.9048, 0.9048, 0.9048], ["S", "4a", 0.5812, 0.5812, 0.5812]], "relaxed_in": "r²SCAN", "starting_structure": "a calculated one from the Materials Project"}, "values": {"host_band_gap_eV": 4.01, "stable_charges": [2, 1, 0], "further_charges_may_be_stable": true, "transition_levels": [{"charges": "+2/+1", "above_valence_band_eV": 1.94, "below_conduction_band_eV": 2.07}, {"charges": "+1/0", "above_valence_band_eV": 2.42, "below_conduction_band_eV": 1.6}]}, "ground_state": {"method": "r²SCAN", "program": "our DFT code", "energy_above_hull_meV_per_atom": 0, "magnetic_order": "none"}, "notes_on_the_results": {"notes": ["VASP then ran HSE06 on three of the defect's structures and on the perfect cell, with the atoms held. Those are the states that were stable in r²SCAN or might become so, and the hybrid hasn't tested any other charge. The valence-band top is the perfect cell's highest level, moved by r²SCAN's step from its k-point to the true top, and the gap of 4.0 eV is HSE06's by our DFT code. These values leave out spin–orbit coupling, which narrows the ground state's gap by 0.11 eV.", "As the Fermi level rises through the gap, the defect's charge goes from +2 to +1, then 0. (+2/+1) lies 1.94 eV above the valence-band top and 2.07 eV below the conduction-band bottom. (+1/0) lies 2.42 eV above the valence-band top and 1.60 eV below the conduction-band bottom. No negative state was found to be stable in the gap.", "Counting from the valence-band top, the study from r²SCAN's energies, in the same gap, has (+2/+1) at 1.89 eV; (+1/0) at 2.39 eV.", "At a charge of +2, its 3 nearest Hf (at first 2.08 Å away) move about 0.35 Å outwards. At a charge of +1, with one unpaired electron and 85% of the atoms' spin on three Hf, its 3 nearest Hf (at first 2.08 Å away) move about 0.15 Å outwards. At a charge of 0, its 3 nearest Hf (at first 2.08 Å away) move about 0.05 Å outwards.", "No run was made at a negative charge, since the search stops where PBEsol shows no level of the defect's own for more electrons, so such a state isn't ruled out.", "HSE06 often makes so wide a gap too narrow, by a few tenths of an eV or, in the widest, by over 2 eV, so levels may lie further from one edge or both than is given, and one just inside the true gap may be missed.", "The remaining notes are on the crystal's structure and ground state.", "Learned potentials relaxed some other structures of this formula and put them higher, and DFT didn't calculate them, so one may still be lower."]}, "run_times": {"this_property": ["Our DFT code, r²SCAN single point (12 atoms, 54 k-points): 14 s on 4 vCPUs (Intel Xeon).", "Our DFT code, HSE06 single point with band energies (12 atoms, 32 k-points, bands at 2 k-points): 25 s on 16 vCPUs (AMD EPYC).", "Our DFT code, r²SCAN single point with band energies (12 atoms, 5×5×5 k-mesh, bands at 4 k-points): 9 s on 4 vCPUs (AMD EPYC).", "Our DFT code, r²SCAN DFPT Γ-point phonons, permittivity and Born charges with their ground state (12 atoms, 54 k-points, further k-points of its own for the field's response): 19 s on 16 vCPUs (AMD EPYC).", "pydefect, finite-size charge corrections, 8 runs: 2 to 3 s each on 4 vCPUs, summing to 20 s.", "Its runs, timed or not, include those on the perfect crystal, and the semilocal search for the defect's structures."]}}